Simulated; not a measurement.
{"formula": "Hf5Ni2Ir", "space_group": "I4/mcm", "property": "electric field gradients and quadrupole couplings", "method": {"name": "r²SCAN", "program": "our DFT code", "known_error": "These runs use's own PAW data, which differ from the ground state's."}, "notes": ["The gradients are for atoms at rest. Vzz is the tensor's principal value of largest size. A coupling is the size of eQVzz/h, for the isotope's tabulated quadrupole moment Q (Stone, IAEA, INDC(NDS)-0833, 2021). A site's number counts its element's sites in the structure's order.", "Spin–orbit coupling is left out, which can move the gradients at and beside Hf and Ir. In our tests it moved some heavy elements' by next to nothing, and Bi's in Bi₂Se₃ by over half."], "caution": "Some of these results are doubtful; see the notes after them.", "values": {"sites": {"Hf1": {"Vzz_1e21_V_per_m2": 11.2, "asymmetry": 0.0, "isotope": "177Hf", "quadrupole_coupling_size_MHz": 914, "highest_NQR_line_MHz": 196}, "Hf2": {"Vzz_1e21_V_per_m2": 12.0, "asymmetry": 0.16, "isotope": "177Hf", "quadrupole_coupling_size_MHz": 976, "highest_NQR_line_MHz": 209}, "Ni": {"Vzz_1e21_V_per_m2": 5.61, "asymmetry": 0.85, "isotope": "61Ni", "quadrupole_coupling_size_MHz": 22.0, "highest_NQR_line_MHz": 12.2}, "Ir": {"Vzz_1e21_V_per_m2": -2.74, "asymmetry": 0.0, "Vzz_axis": "along c", "isotope": "191Ir", "quadrupole_coupling_size_MHz": 54.0, "highest_NQR_line_MHz": 27.0}}}, "structure": {"cell": {"a": 6.476, "c": 13.803}, "sites": [["Hf", "4c", 0, 0, 0], ["Hf", "16l", 0.1723, 0.6723, 0.149], ["Ni", "8h", 0.3702, 0.8702, 0], ["Ir", "4a", 0, 0, 0.25]], "relaxed_in": "r²SCAN", "starting_structure": "a calculated one from the Alexandria database"}, "ground_state": {"method": "r²SCAN", "program": "our DFT code", "energy_above_hull_meV_per_atom": 41, "magnetic_order": "none"}, "notes_on_the_results": {"notes": ["By Löwdin's projections in our DFT code, Ir's d orbitals hold 7.90 electrons, and dxy + dx²−y² − (dxz + dyz)/2 − dz² is −0.01, with z along the axis of Vzz. These counts move charge from anions to cations, so they compare only between sites with like neighbours, and to about 0.03 electron. A positive imbalance makes Vzz more positive, but uneven p orbitals, which aren't counted, often outweigh it.", "The gradient at Ir is less sure than the known error says.", "The gradient at Ni is less sure than the known error says. In our repeats of gradients over 0.3 × 10²¹ V/m² that passed our other checks, our DFT code's and VASP's sizes differed by over a quarter at 17 of 48 sites of Ni, against 4% of the sites of most other elements.", "At Hf1, Hf2 and Ni, a coarser mesh of k-points may change the gradient by up to a quarter, or by 0.04 × 10²¹ V/m² where it is small.", "Where the asymmetry is near 1, Vzz's sign and axis say little."]}, "run_times": {"this_property": ["Our DFT code, r²SCAN single point with electric field gradients (16 atoms, 800 k-points): 5.5 min on 4 vCPUs (Intel Xeon).", "Our DFT code, r²SCAN single point with electric field gradients on a coarser k-mesh as a check (16 atoms, 392 k-points): 2.2 min on 4 vCPUs (Intel Xeon).", "Our DFT code, r²SCAN single point (16 atoms, 392 k-points): 50 s on 16 vCPUs (Intel Xeon).", "Together these used 44 vCPU-minutes."]}}